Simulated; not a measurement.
{"formula": "Ga(HF2)F2", "space_group": "C2/c", "property": "band gap", "method": {"name": "HSE06, without phonons or spin–orbit coupling, but for the values that name the coupling", "program": "dft"}, "structure": {"cell": {"a": 5.037, "b": 11.448, "c": 4.938, "beta": 120.56}, "sites": [["Ga", "4e", 0, 0.0711, 0.25], ["H", "4e", 0, 0.6754, 0.25], ["F", "8f", 0.2228, 0.054, 0.6922], ["F", "8f", 0.2241, 0.3179, 0.745]], "relaxed_in": "r²SCAN+rVV10", "starting_structure": "a calculated one from the Alexandria database"}, "values": {"band_gap_eV": 8.17, "gap_type": "direct", "valence_top_at": "Γ", "conduction_bottom_at": "Γ", "least_direct_gap_eV": 8.17, "band_gap_with_spin_orbit_eV": 8.17}, "ground_state": {"method": "r²SCAN+rVV10", "program": "dft", "energy_above_hull_meV_per_atom": 64, "band_gap_eV": 6.6, "magnetic_order": "none"}, "notes_on_the_results": {"notes": ["Spin–orbit coupling doesn't change the gap in r²SCAN on this structure, and so is taken not to change HSE06's."], "on_the_method": {"known_error": "In our tests on 19 halides to which it gave over 6 eV, HSE06 was 2 eV narrower than the measured gap on average."}}, "run_times": {"this_property": ["HSE06 single point with band energies (12 atoms, 48 k-points, bands at 3 k-points): 10 s on 16 vCPUs (Intel Xeon).", "r²SCAN single point, 2 runs (12 atoms): 10 s (80 k-points) and 19 s (384 k-points) on 4 vCPUs (Intel Xeon).", "r²SCAN single point with band energies (12 atoms, 80 k-points, bands at 163 k-points): 5 s on 16 vCPUs (Intel Xeon).", "r²SCAN single point with band energies (12 atoms, 80 k-points, bands at 6 k-points): 9 s on 4 vCPUs (Intel Xeon).", "r²SCAN+SOC single point with band energies (12 atoms, 80 k-points, with a search for the band edges over many further k-points): 11 s on 16 vCPUs (Intel Xeon).", "Together these used 9.5 vCPU-minutes.", "Of these, the runs added for a study of the band edges with spin–orbit coupling (methods run: r²SCAN, r²SCAN+SOC) used 6.8 vCPU-minutes.", "A calculation may also rest on runs that weren't added for it."]}}